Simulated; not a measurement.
{"series": "Exchange of MeCp in Sc(MeCp)3 with a co-reactant, in the gas", "what_changes": "the co-reactant", "about": "These values are gathered from the members' own records, and the series may have further members that aren't given here. A pair of members is compared in the methods that have both. The methods disagree on it if two put it in opposite orders, each by more than any stated margin, and it's otherwise too close to tell if one is within that margin. Signs are counted likewise. A percentage is null where the mean size is within the margin. Agreement between methods doesn't show that they're right.", "quantities": [{"quantity": "the reaction's enthalpy at 298 K, in kJ/mol", "methods_and_checks": ["Single points, in Gaussian bases, on PBE0-D3(BJ) structures, with shared vibrational and spin–orbit terms. CCSD(T) is in a triple-zeta basis, with MP2's correction to quadruple zeta. A member may never have been made. The check that follows covers only the members that are marked as within it. On 30 measured exchange enthalpies (nearly all the mean, per ligand, of replacing all of a centre's halides, methyls or hydrides with HF or water), ωB97M-V is off by a mean of 5 kJ/mol (11%), and passes the marks that were set beforehand."], "members": [{"member": "HF, which leaves F on the centre and gives H–MeCp", "ωB97M-V": -107.9, "PBE0-D3(BJ)": -103.2, "r²SCAN-D4": -114.7, "ωB97M(2)": -102.0, "CCSD(T)": -101.2}, {"member": "NH3, which leaves NH2 on the centre and gives H–MeCp", "ωB97M-V": 13.0, "PBE0-D3(BJ)": 15.0, "r²SCAN-D4": 9.9, "ωB97M(2)": 17.2, "CCSD(T)": 11.0}, {"member": "H2O, which leaves OH on the centre and gives H–MeCp", "ωB97M-V": -42.4, "PBE0-D3(BJ)": -38.5, "r²SCAN-D4": -47.6, "ωB97M(2)": -38.1, "CCSD(T)": -40.9}], "agreement": {"margin": 4.0, "all methods": {"on_each_member's_sign": {"agree": 3, "disagree": 0}, "on_each_pair's_order": {"agree": 3, "disagree": 0}}, "PBE0-D3(BJ) against ωB97M-V": {"on_each_member's_sign": {"agree": 3, "disagree": 0}, "on_each_pair's_order": {"agree": 3, "disagree": 0}, "mean_difference": 3.53, "mean_absolute_difference_as_percent_of_the_mean_size": 6.5, "mean_absolute_difference_in_changes_between_members_as_percent_of_their_mean_size": 2.2}, "r²SCAN-D4 against ωB97M-V": {"on_each_member's_sign": {"agree": 3, "disagree": 0}, "on_each_pair's_order": {"agree": 3, "disagree": 0}, "mean_difference": -5.03, "mean_absolute_difference_as_percent_of_the_mean_size": 9.2, "mean_absolute_difference_in_changes_between_members_as_percent_of_their_mean_size": 3.1}, "ωB97M(2) against ωB97M-V": {"on_each_member's_sign": {"agree": 3, "disagree": 0}, "on_each_pair's_order": {"agree": 3, "disagree": 0}, "mean_difference": 4.8, "mean_absolute_difference_as_percent_of_the_mean_size": 8.8, "mean_absolute_difference_in_changes_between_members_as_percent_of_their_mean_size": 1.4}, "CCSD(T) against ωB97M-V": {"on_each_member's_sign": {"agree": 3, "disagree": 0}, "on_each_pair's_order": {"agree": 3, "disagree": 0}, "mean_difference": 2.07, "mean_absolute_difference_as_percent_of_the_mean_size": 6.2, "mean_absolute_difference_in_changes_between_members_as_percent_of_their_mean_size": 7.2}}}, {"quantity": "the saddle point's enthalpy over the separate reactants at 298 K, in kJ/mol", "methods_and_checks": ["Single points, in Gaussian bases, on PBE0-D3(BJ) structures, with shared vibrational and spin–orbit terms. CCSD(T) is in a triple-zeta basis, with MP2's correction to quadruple zeta. A member may never have been made. The check that follows covers only the members that are marked as within it. A check on 9 measured activation energies (of β-hydride elimination from alkyls of B, Al and Ga, and of the decay of SiH4, Si2H6 and GeH4) missed its marks, as only 5 gave a saddle in PBE0. With ωB97M-V added for such saddles, 9 of the same cases give one, and ωB97M-V is off by a mean of 10 kJ/mol (6.3%), and most on Si2H6, whose saddle lies under its products. Its changes between like molecules are 83% off, and too few are clear for a verdict. Any complex of the two reactants isn't calculated here. Where a Lewis acid meets a base such as NH3 or H2O, the barrier from their complex can be higher by 100 kJ/mol or more."], "members": [{"member": "NH3, which leaves NH2 on the centre and gives H–MeCp", "ωB97M-V": 24.9, "PBE0-D3(BJ)": 12.6, "r²SCAN-D4": 5.7, "ωB97M(2)": 28.2}, {"member": "H2O, which leaves OH on the centre and gives H–MeCp", "note": "The saddle lies below the separate reactants, which first bind to each other.", "ωB97M-V": -16.7, "PBE0-D3(BJ)": -27.2, "r²SCAN-D4": -42.3, "ωB97M(2)": -15.2}], "agreement": {"margin": 4.0, "all methods": {"on_each_member's_sign": {"agree": 2, "disagree": 0}, "on_each_pair's_order": {"agree": 1, "disagree": 0}}, "PBE0-D3(BJ) against ωB97M-V": {"on_each_member's_sign": {"agree": 2, "disagree": 0}, "on_each_pair's_order": {"agree": 1, "disagree": 0}, "mean_difference": -11.4, "mean_absolute_difference_as_percent_of_the_mean_size": 54.8, "mean_absolute_difference_in_changes_between_members_as_percent_of_their_mean_size": 4.3}, "r²SCAN-D4 against ωB97M-V": {"on_each_member's_sign": {"agree": 2, "disagree": 0}, "on_each_pair's_order": {"agree": 1, "disagree": 0}, "mean_difference": -22.4, "mean_absolute_difference_as_percent_of_the_mean_size": 107.7, "mean_absolute_difference_in_changes_between_members_as_percent_of_their_mean_size": 15.4}, "ωB97M(2) against ωB97M-V": {"on_each_member's_sign": {"agree": 2, "disagree": 0}, "on_each_pair's_order": {"agree": 1, "disagree": 0}, "mean_difference": 2.4, "mean_absolute_difference_as_percent_of_the_mean_size": 11.5, "mean_absolute_difference_in_changes_between_members_as_percent_of_their_mean_size": 4.3}}}]}